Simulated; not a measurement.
{"formula": "CsRbGa2As2O7", "space_group": "Imm2", "property": "refractive index and optical absorption", "method": {"name": "r²SCAN by independent particles, moved to HSE06's gap, without excitons, local fields, phonons or spin–orbit coupling", "program": "dft", "known_error": "In our tests on 54 crystals with direct gaps over 1.2 eV, it missed the refractive index measured below the gap by 3% on average, while Abbe numbers were about a quarter too high, and absorption near the edge was often only half the measured."}, "notes": ["Coordinates of k are in the reciprocal axes of the conventional cell.", "The remaining notes are on the crystal's structure and ground state.", "The gap in r²SCAN is typically 20 to 30% too narrow, by our tests."], "structure": {"cell": {"a": 5.493, "b": 10.025, "c": 9.123}, "sites": [["Cs", "2a", 0, 0, 0], ["Rb", "2b", 0, 0.5, 0.1634], ["Ga", "4d", 0, 0.1647, 0.3984], ["As", "4d", 0, 0.2893, 0.7224], ["O", "2a", 0, 0, 0.3193], ["O", "4d", 0, 0.1526, 0.6], ["O", "8e", 0.2412, 0.2316, 0.835]], "relaxed_in": "r²SCAN", "starting_structure": "a calculated one from the Open Quantum Materials Database"}, "values": {"refractive_index_at_long_wavelengths": 1.7, "electronic_permittivity": 2.89, "refractive_index_at_589_nm": 1.73, "refractive_index_at_589_nm_by_polarisation": {"along a": 1.74, "along b": 1.7, "along c": 1.75}, "birefringence_at_long_wavelengths": 0.042, "birefringence_at_589_nm": 0.047, "abbe_number": 35, "onset_of_direct_absorption_at_1_per_μm_eV": 5.04, "onset_above_band_gap_eV": 0.23, "onset_of_direct_absorption_at_10_per_μm_eV": 5.45, "direct_absorption_at_589_nm_per_μm": 0, "efficiency_of_an_ideal_solar_cell_0.5_μm_thick_by_direct_absorption_percent": 0.0}, "ground_state": {"method": "r²SCAN", "program": "dft", "energy_above_hull_meV_per_atom": 9, "magnetic_order": "none"}, "notes_on_the_results": {"notes": ["Every transition is moved up by 0.83 eV, which makes the least direct gap 4.91 eV, as in HSE06. The band gap in HSE06 is 4.81 eV, and without phonons nothing is absorbed between the two.", "The transition across r²SCAN's least direct gap, at a point near k = (0, 0, 0.83), is weak: its Kane energy 2|p|²/m is 0.10 eV, as a mean over polarisations (0.00 along a, 0.29 along b and 0.00 along c). The first transition at that point whose mean Kane energy is 1 eV or more lies 0.53 eV higher.", "Some polarisation reaches 1 per μm at 4.94 eV, and at 5.39 eV all of them do, a spread of 0.45 eV. By axis, it is first reached at 5.39 eV along a, 4.94 eV along b and 5.29 eV along c.", "Up to 12 eV, the mean ε₂, smoothed by 0.1 eV, has 5 peaks, of which the lowest in energy and the most prominent are 2.6 at 5.9 eV, 2.6 at 7.2 eV, 2.5 at 9.5 eV and 2.5 at 10.2 eV.", "The onsets share the error of HSE06's gap. In our tests on crystals other than halides to which it gave 4 to 6 eV, HSE06 missed 14 measured band gaps by 0.4 eV on average, nearly always too narrow, and 28 edges of absorption by as much, either way."]}, "run_times": {"this_property": ["HSE06 single point with band energies (13 atoms, 24 k-points, bands at 2 k-points): 20 s on 16 vCPUs (Intel Xeon).", "r²SCAN single point with independent-particle optics (13 atoms, 75 k-points, 108 bands, k·p interpolation between the k-points): 74 s on 4 vCPUs (Intel Xeon).", "r²SCAN single point with independent-particle optics (13 atoms, 75 k-points, 1 k-point for the optics, 27 empty bands): 40 s on 4 vCPUs (Intel Xeon).", "Together these used 13 vCPU-minutes."]}}